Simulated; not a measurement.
{"formula": "FeSO4·H2O", "space_group": "C2/c", "property": "the elastic constants, and the bulk, shear and Young's moduli", "method": {"name": "small strains, starting from the crystal as relaxed in rev-vdW-DF2", "program": "VASP 6.6.1", "run_in": "rev-vdW-DF2", "as_run": ["VASP strained the relaxed crystal, in rev-vdW-DF2."], "in_general": "The cell is strained slightly along each independent direction, its atoms are relaxed, and the elastic constants are read from the stresses, in the ground state's own method and magnetic order. The moduli are Hill's means for a dense polycrystal at 0 K. They say how a perfect crystal gives at first, and nothing of when it yields or breaks. Our DFT code, VASP or ABINIT gives the forces and stresses, and our own scripts fit the constants to them. Outside our DFT code they also relax the atoms, and they correct VASP's stress for its cutoff."}, "notes": ["VASP strained the relaxed crystal, in rev-vdW-DF2."], "values": {"bulk_modulus_in_GPa": null, "shear_modulus_in_GPa": null, "Young's_modulus_in_GPa": null}, "structure": {"cell": {"a": 6.976, "b": 7.672, "c": 7.595, "beta": 116.15}, "sites": [["Fe", "4c", 0.25, 0.25, 0], ["H", "8f", 0.0877, 0.0326, 0.7067], ["S", "4e", 0, 0.4098, 0.25], ["O", "4e", 0, 0.8921, 0.25], ["O", "8f", 0.0124, 0.3007, 0.0944], ["O", "8f", 0.1949, 0.4741, 0.8376]], "relaxed_in": "rev-vdW-DF2", "starting_structure": "a measured one from the Crystallography Open Database"}, "notes_on_the_results": {"notes": ["Stiffness: no result. A strained cell's calculation didn't finish."]}, "run_times": {"this_calculation": ["The learned potential PET-OMat, finite-difference Hessian to precondition DFT's relaxation, 7 runs (36 atoms): 10 to 13 s each on 4 vCPUs (AMD EPYC), summing to 77 s.", "VASP, rev-vdW-DF2 relaxation in a fixed cell for the elastic constants, 6 runs (36 atoms, 294 k-points, spin-polarised): from 1.8 h (3 steps) to 6.0 h (4 steps) on 32 vCPUs (AMD EPYC), summing to 20 h.", "VASP, rev-vdW-DF2 relaxation in a fixed cell for the elastic constants, unfinished (36 atoms, 294 k-points, spin-polarised): 11 h on 32 vCPUs (AMD EPYC).", "Together these used 996 vCPU-hours."]}}